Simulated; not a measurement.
{"formula": "TiAu4Al", "space_group": "C2/m", "property": "electric field gradients and quadrupole couplings", "method": {"name": "r²SCAN", "program": "dft", "known_error": "These runs use's own PAW data, which differ from the ground state's."}, "notes": ["The gradients are for atoms at rest. Vzz is the tensor's principal value of largest size. A coupling is the size of eQVzz/h, for the isotope's tabulated quadrupole moment Q (Stone, IAEA, INDC(NDS)-0833, 2021). A site's number counts its element's sites in the structure's order.", "Spin–orbit coupling is left out, which can move the gradients at and beside Au. In our tests it moved some heavy elements' by next to nothing, and Bi's in Bi₂Se₃ by over half."], "caution": "Some of these results are doubtful; see the notes after them.", "values": {"sites": {"Ti": {"Vzz_1e21_V_per_m2": 2.3, "asymmetry": 0.68, "isotope": "49Ti", "quadrupole_coupling_size_MHz": 13.7, "highest_NQR_line_MHz": 2.8}, "Au1": {"Vzz_1e21_V_per_m2": -14.0, "asymmetry": 0.37, "Vzz_axis": "along its bonds to Au and Ti", "isotope": "197Au", "quadrupole_coupling_size_MHz": 185, "highest_NQR_line_MHz": 94.5}, "Au2": {"Vzz_1e21_V_per_m2": -13.1, "asymmetry": 0.42, "Vzz_axis": "along its bonds to Al and Au", "isotope": "197Au", "quadrupole_coupling_size_MHz": 173, "highest_NQR_line_MHz": 88.9}, "Al": {"Vzz_1e21_V_per_m2": -0.98, "asymmetry": 0.68, "isotope": "27Al", "quadrupole_coupling_size_MHz": 3.46, "highest_NQR_line_MHz": 0.964}}}, "structure": {"cell": {"a": 9.153, "b": 3.474, "c": 6.713, "beta": 110.87}, "sites": [["Ti", "2a", 0, 0, 0], ["Au", "4i", 0.3343, 0, 0.1683], ["Au", "4i", 0.3427, 0, 0.6664], ["Al", "2c", 0, 0, 0.5]], "relaxed_in": "r²SCAN", "starting_structure": "a calculated one from the Alexandria database"}, "ground_state": {"method": "r²SCAN", "program": "dft", "energy_above_hull_meV_per_atom": 19, "magnetic_order": "none"}, "notes_on_the_results": {"notes": ["By Löwdin's projections in the DFT code, Au1's d orbitals hold 9.61 electrons, and dxy + dx²−y² − (dxz + dyz)/2 − dz² is +0.04, with z along the axis of Vzz; Au2's d orbitals hold 9.63 electrons, and dxy + dx²−y² − (dxz + dyz)/2 − dz² is +0.02, with z along the axis of Vzz. These counts move charge from anions to cations, so they compare only between sites with like neighbours, and to about 0.03 electron. A positive imbalance makes Vzz more positive, but uneven p orbitals, which aren't counted, often outweigh it.", "The gradient at Au1 and Au2 is less sure than the known error says. Those of linear gold(I) were 11 to 38% too small, and those of square-planar gold(III) up to 1.9 mm/s off, most of all where the measured one is near zero.", "At Ti and Al, a coarser mesh of k-points may change the gradient by up to a quarter, or by 0.04 × 10²¹ V/m² where it is small.", "The remaining notes are on the crystal's structure and ground state.", "The crystal lies 19 meV per atom above another structure of this formula, one built by analogy with a form of TiTc₄Al, in space group Cmmm."]}, "run_times": {"this_property": ["r²SCAN single point with electric field gradients (6 atoms, 4,224 k-points): 61 s on 16 vCPUs (Intel Xeon).", "r²SCAN single point with electric field gradients on a coarser k-mesh as a check (6 atoms, 1,944 k-points): 71 s on 4 vCPUs (Intel Xeon).", "r²SCAN single point (6 atoms, 972 k-points): 35 s on 4 vCPUs (AMD EPYC).", "Together these used 23 vCPU-minutes."]}}